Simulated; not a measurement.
{"formula": "MnWO4", "space_group": "P2/c", "property": "the elastic constants, and the bulk, shear and Young's moduli, in HSE06+D3", "method": {"name": "small strains in HSE06, starting from the crystal as relaxed in HSE06+D3", "program": "dft", "run_in": "HSE06+D3", "as_run": ["The DFT code strained the relaxed crystal in HSE06+D3. Its stresses aren't corrected for its coarse k-mesh, since we make no such correction for a magnetic insulator."], "by_quantity": ["bulk modulus, elastic constant C₁₁, elastic constant C₁₂, elastic constant C₁₃, elastic constant C₃₃, elastic constant C₄₄, elastic constant C₆₆, isotropic Poisson's ratio, isotropic shear modulus, isotropic Young's modulus: HSE06+D3; near a switch in D3"], "in_general": "The crystal is relaxed in HSE06, with D3 dispersion if its ground state is in HSE06+D3 or has layers, chains or molecules, and strained slightly along each independent direction, in its magnetic order. Each cell's atoms are relaxed on a coarse k-mesh, and r²SCAN's change of stress on a fine one corrects for that, except in magnetic, correlated or nearly gapless insulators. The moduli are Hill's means at 0 K. The DFT code relaxes the crystal and each strained cell's atoms, and gives the stresses. Our own scripts combine them and fit the constants."}, "notes": ["The DFT code strained the relaxed crystal in HSE06+D3. Its stresses aren't corrected for its coarse k-mesh, since we make no such correction for a magnetic insulator."], "caution": "Some of these results are doubtful; see the notes after them.", "structure": {"cell": {"a": 4.782, "b": 5.72, "c": 4.955, "beta": 91.09}, "sites": [["Mn", "2e", 0, 0.1831, 0.25], ["W", "2f", 0.5, 0.6804, 0.25], ["O", "4g", 0.2486, 0.1254, 0.6048], ["O", "4g", 0.2887, 0.3977, 0.0574]], "relaxed_in": "HSE06+D3", "starting_structure": "a measured one from the Crystallography Open Database"}, "values": {"bulk_modulus_in_HSE06+D3_in_GPa": "146 (near a switch in D3)", "shear_modulus_in_HSE06+D3_in_GPa": "57 (near a switch in D3)", "Young's_modulus_in_HSE06+D3_in_GPa": "152 (near a switch in D3)"}, "notes_on_the_results": {"notes": ["Elastic constants in GPa (atoms relaxed under strains of about 1%, x along a and y in the plane of a and b): C₁₁ = 218, C₁₂ = 103, C₁₃ = 115, C₂₂ = 197, C₂₃ = 99.0, C₃₃ = 282, C₄₄ = 68.9, C₅₅ = 74.6, C₆₆ = 37.1, C₁₅ = 6.5, C₂₅ = −11.9, C₃₅ = 18.2, C₄₆ = −16.1.", "A polycrystal, by Hill's mean: bulk modulus 146 GPa, shear modulus 57.3 GPa, Young's modulus 152 GPa, Poisson's ratio 0.33."], "on_the_method": {"caveats": ["D3's coefficients change steeply with this crystal's size, which may have given it a false cell, energy, modulus or magnetic order."]}}, "run_times": {"this_calculation": ["HSE06+D3 relaxation in a fixed cell for the elastic constants, 9 runs (24 atoms, 24 k-points, spin-polarised): from 7.6 min (3 steps) to 22 min (8 steps) on 16 vCPUs, summing to 2.3 h."]}}